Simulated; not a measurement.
{"formula": "MgGa2SiAs4", "space_group": "I-42m", "property": "point defect", "of": {"defect": "P on Si's site"}, "method": {"name": "HSE06 supercell at one k-point, with the atoms held where r²SCAN left them after a search in PBEsol, and corrected for its size", "program": "VASP 6.6.1, with our DFT code for the band gap and the permittivities, and pydefect 0.10.1 for the correction", "known_error": "Twenty donors' levels were 0.13 eV from measured ones on average, but the eight deeper than 0.1 eV were 0.3 off and the worst 1.2."}, "notes": ["Only the nearest neighbours are listed, so longer bonds may be left out.", "A shallow level's depth isn't the hybrid's own, since the model takes its mass and permittivity from the study in r²SCAN.", "The remaining notes are on the crystal's structure and ground state.", "The gap in r²SCAN is typically 20 to 30% too narrow, by our tests."], "values": {"host_band_gap_eV": 1.55, "stable_charges": [1, 0], "transition_levels": [{"charges": "+1/0", "above_valence_band_eV": 1.54, "below_conduction_band_eV": 0.01, "kind": "shallow donor"}]}, "structure": {"cell": {"a": 5.769, "c": 11.111}, "sites": [["Mg", "2a", 0, 0, 0], ["Ga", "4d", 0, 0.5, 0.25], ["Si", "2b", 0, 0, 0.5], ["As", "8i", 0.2341, 0.2341, 0.3751]], "relaxed_in": "r²SCAN", "starting_structure": "a calculated one from the Alexandria database"}, "ground_state": {"method": "r²SCAN", "program": "our DFT code", "energy_above_hull_meV_per_atom": 14, "magnetic_order": "none"}, "notes_on_the_results": {"notes": ["Charges from +1 to −3 were calculated, in a supercell of 48 atoms whose images lie 10.7 Å apart. There, at one mean-value k-point, away from Γ, VASP relaxed 21 defect structures with PBEsol, and then, with r²SCAN, the best at each charge that the defect held. A relaxation stops, often at its first step in the second functional, once it is predicted to gain under 4 meV more in the first or 8 meV in the second, and that gain is counted. One that runs out of steps may have up to 50 meV left. The size correction (after Kumagai and Oba) uses a static permittivity of 12.5.", "VASP then ran HSE06 on three of the defect's structures and on the perfect cell, with the atoms held. Those are the states that were stable in r²SCAN or might become so, and the hybrid hasn't tested any other charge. The valence-band top is the perfect cell's highest level, moved by r²SCAN's step from its k-point to the true top, and the gap of 1.6 eV is HSE06's by our DFT code.", "As the Fermi level rises through the gap, the defect's charge goes from +1 to 0. (+1/0) is shallow: no deeper state of its electron was found, and a hydrogen-like model with a calculated band mass of 0.12 free-electron masses binds it by roughly 0.011 eV. No negative state was found to be stable in the gap (though −1 misses by only 0.02 eV).", "Counting from the valence-band top, the study from r²SCAN's energies, in the same gap, has (+1/0) at 1.43 eV; (0/−1) at 1.45 eV.", "At a charge of +1, it has 4 As at 2.34 Å, where Si had 4 As at 2.36 Å."]}, "run_times": {"this_property": ["Our DFT code, r²SCAN single point (8 atoms, 75 k-points): 7 s on 4 vCPUs (AMD EPYC).", "Our DFT code, HSE06 single point with band energies (8 atoms, 75 k-points, bands at 2 k-points): 46 s on 16 vCPUs (AMD EPYC).", "Our DFT code, r²SCAN single point with band energies (8 atoms, 5×5×5 k-mesh, bands at 4 k-points): 8 s on 4 vCPUs (AMD EPYC).", "Our DFT code, r²SCAN DFPT Γ-point phonons, permittivity and Born charges with their ground state (8 atoms, 147 k-points, 8×8×8 k-mesh for the density and further k-points of its own for the field's response): 46 s on 16 vCPUs (AMD EPYC).", "pydefect, finite-size charge corrections, 25 runs: 2 to 3 s each on 4 vCPUs (AMD EPYC), summing to 53 s.", "Its runs, timed or not, include those on the perfect crystal, and the semilocal search for the defect's structures."]}}